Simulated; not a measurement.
{"formula": "YFe2Br8", "space_group": "Cm", "property": "magnetic ground state among collinear orders", "method": {"name": "r²SCAN+U+rVV10 (U = 2.5 eV on Fe)", "program": "dft", "known_error": "On oxides and halides with a U in our tests, it told rightly whether a magnet has a net moment or is an antiferromagnet in 158 of 184, missed measured ordered moments by 0.3 μB on average, and gave an order to 10 of 11 that really have none. Its competing phases and elements may have used any of our builds. Put on one zero, their energies agreed within 0.13 meV per atom in nine of ten, but about one magnetic run in fifty ended in another state."}, "notes": ["The moments are spins alone, and a site's is that within a sphere whose radius is about 0.4 of its atom's shortest bond.", "A label such as Fe1 counts that element's sites, in the structure's order.", "In our tests on five chlorides and bromides, the gap in r²SCAN with a U was up to 1.5 eV too narrow.", "With a U, an order of the d orbitals can distort a crystal far more than it really does."], "caution": "Some of these results are doubtful; see the notes after them.", "structure": {"cell": {"a": 13.752, "b": 7.873, "c": 6.467, "beta": 92.94}, "sites": [["Y", "2a", 0, 0, 0], ["Fe", "2a", 0.1755, 0, 0.6439], ["Fe", "2a", 0.815, 0, 0.3948], ["Br", "2a", 0.1654, 0, 0.2591], ["Br", "2a", 0.3377, 0, 0.77], ["Br", "2a", 0.6564, 0, 0.2707], ["Br", "2a", 0.8158, 0, 0.7635], ["Br", "4b", 0.0747, 0.2464, 0.76], ["Br", "4b", 0.4039, 0.2649, 0.2635]], "relaxed_in": "r²SCAN+U+rVV10 (U = 2.5 eV on Fe)", "starting_structure": "a calculated one from the Alexandria database"}, "values": {"magnetic_order": "antiferromagnetic", "kind_of_order_is_decided_in_this_method": true, "net_moment_μB_per_formula_unit": 0.0, "site_moments_μB": {"Fe1": [3.49, -3.49], "Fe2": [3.84, -3.84], "Br4": [0.11, -0.11], "Br2": [0.06, -0.06], "Br3": [0.19, -0.19], "Br6": [0.12, -0.12]}, "list_of_orders": [{"order": "the ground state's order (spins opposed in all of the Fe1–Fe2 pairs at 4.70 Å, none at 5.13 Å and none of the Fe1–Fe1 pairs at 6.47 Å)", "energy_meV_per_magnetic_atom": -6.9}, {"order": "spins opposed in none of the Fe1–Fe2 pairs at 4.70 Å, all at 5.13 Å and all of the Fe1–Fe1 pairs at 6.47 Å", "energy_meV_per_magnetic_atom": -5.6}, {"order": "spins opposed in half of the Fe1–Fe2 pairs at 4.70 Å, none at 5.13 Å and none of the Fe1–Fe1 pairs at 6.47 Å", "energy_meV_per_magnetic_atom": -3.9}, {"order": "parallel spins", "energy_meV_per_magnetic_atom": 0}]}, "ground_state": {"method": "r²SCAN+U+rVV10", "program": "dft", "energy_above_hull_meV_per_atom": 88}, "notes_on_the_results": {"notes": ["By their coarse meshes of k-points, the list's energies can be several meV off.", "The crystal's relaxation began in space group C2/m with 11 atoms in the primitive cell, and didn't keep that symmetry.", "Spins are opposed in all of the Fe1–Fe2 pairs at 4.70 Å and in none at 5.13 Å. The spins form alternating (010) layers, 3.9 Å apart.", "This is the lowest state found from 18 collinear starts. The list's distances and energies, per Fe, are from rougher runs with fewer k-points, on the structure relaxed from parallel spins. With the two compared states relaxed and with the full k-points, this state lies 7.1 meV per Fe below parallel spins. The list leaves out further states, from −3.5 up.", "The electrons with a U may settle in several states, and this is the lowest that a search found in this cell. The orbitals with a U have less symmetry than the starting structure, and the atoms were free to follow."]}}